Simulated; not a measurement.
{"formula": "Sr3In2Si4", "space_group": "C2/m", "property": "optical response and colour of a metal", "method": {"name": "r²SCAN", "program": "dft", "known_error": "In our tests on 21 metals, its reflectance near 633 nm missed the measured one by 4 percentage points in the median, but by 19 to 28 in copper, TiN and AuAl₂, and in an earlier test by 38 in VN."}, "notes": ["The spectrum is that of independent particles, without local fields or spin–orbit coupling. The free electrons' damping isn't calculated, but taken as 0.1 eV. The transitions between bands are smeared by 0.1 eV, and their lifetimes, which would smooth peaks and dips, are left out.", "A reflectance is a flat surface's at normal incidence, and the colour is that of its mirror reflection in daylight. They and ε are means over polarisations. The film is free-standing and has that mean ε, and the sunlight is AM1.5G. The sphere is far smaller than the wavelength, and a value for a range is a mean over photon energy.", "The lowest plasmon is taken as the first energy at which ε₁ rises through zero with an ε₂ under 2, or under 5 if that zero is sharp. The strongest peak of energy loss can lie far higher. Over 8 eV ε₁ often grazes zero, so the plasmon can be many eV wide, and another zero could have counted. Its energy hasn't been tested against measurement."], "structure": {"cell": {"a": 12.82, "b": 4.234, "c": 9.133, "beta": 110.84}, "sites": [["Sr", "2a", 0, 0, 0], ["Sr", "4i", 0.3966, 0, 0.3142], ["In", "4i", 0.3007, 0, 0.6657], ["Si", "4i", 0.0988, 0, 0.3932], ["Si", "4i", 0.2838, 0, 0.9574]], "relaxed_in": "r²SCAN", "starting_structure": "a guess, made by putting other elements into a known structure and scaling its cell"}, "values": {"unscreened_plasma_energy_of_free_electrons_eV": 1.7, "least_unscreened_plasma_energy_over_polarisations_eV": 1.12, "polarisation_of_plasmon_and_onset": "in the direction in which the crystal conducts best", "lowest_plasmon_eV": 12.38, "interband_onset_eV": null, "reflectance_percent": {"450 nm": 51, "550 nm": 48, "633 nm": 47, "650 nm": 47}, "permittivity_at_633_nm": {"ε1": 13, "ε2": 18}, "interband_ε2": {"0.5 eV": 15, "0.75 eV": 8.0, "1 eV": 7.2, "1.25 eV": 14, "1.5 eV": 18, "2 eV": 18, "3 eV": 22, "5 eV": 6.4}, "colour_CIELAB": {"L*": 75, "a*": 2, "b*": -3, "C*": 4}, "sunlight_absorbed_by_an_opaque_piece_percent": 53, "daylight_through_a_10_nm_film_percent": 23, "width_of_hyperbolic_range_eV": 0.0, "absorption_of_a_small_sphere_in_water_um2_per_um3": {"400 to 700 nm": 9.7, "700 to 1350 nm": 3.0}, "mean_interband_ε2_from_800_to_2500_nm": 12}, "ground_state": {"method": "r²SCAN", "program": "dft", "energy_above_hull_meV_per_atom": 110, "magnetic_order": "none"}, "notes_on_the_results": {"notes": ["The free electrons' plasma energy is 1.70 eV (2.0 along b, 1.8 at 32° from c and 1.1 at 53° from a). The plasmon is given for light polarised in the direction in which the crystal conducts best. That polarisation's ε₁ first rises through zero at 0.65 eV, but with an ε₂ of 12 that is too damped to count as a plasmon. The lowest zero that is sharp, or has little loss, is the plasmon at 12.38 eV.", "Up to 8 eV, the mean ε₂ of the transitions between bands has a local peak of 22 at 2.9 eV. For light polarised in the direction in which the crystal conducts best, the ε₂ of the transitions between bands is already over 1 at 0.3 eV, the lowest energy that is looked at, so no onset is given. A clear window, in which it stays under 1 just above the plasmon, is looked for only where the plasmon lies under 5 eV.", "At 633 nm, depending on the polarisation, the reflectance runs from 45 to 50%, a contrast of 5 points.", "The absorption of a small sphere of it in water has no strong, clear peak between 0.5 and 5 eV, but rises to 78 μm² per μm³ by 5 eV. The sphere's plasmon needs ε₁ near −3.5 and a small ε₂.", "From 0.3 eV, the lowest energy that is looked at, to 0.65 eV, ε₁ is negative for one polarisation and positive for another, and that is the widest of several such stretches. But to count as hyperbolic it has to be larger in size than ε₂ in both, and no such range is 0.05 eV wide. Within that stretch it comes nearest at 0.44 eV, where ε is −15 + 30i along b and 12 + 8.0i at 45° from c."]}, "run_times": {"this_property": ["r²SCAN single point with independent-particle optics (9 atoms, 240 k-points, 120-point k-mesh for the optics, 117 bands, k·p interpolation between the k-points): 73 s on 4 vCPUs (AMD EPYC)."]}}